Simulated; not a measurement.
{"title": "BCl₃(g) + H* → BCl₂* + HCl(g), at a surface Si atom on H-covered Si(111)", "sort": "exchange with a surface group", "process": "epitaxy on Si from the vapour, or its doping, pretreatment or contamination", "equation": "BCl₃(g) + H* → BCl₂* + HCl(g)", "surface": "H-covered Si(111): unreconstructed. Each dangling bond bears H. The site is a surface Si atom. In the equation, * marks a group on the surface.", "molecules": ["boron trichloride"], "series": [{"series": "exchange with a surface group, as the reaction changes (crystal: Si; face: (111); cover of the other sites: H; at a surface Si atom)", "what_changes": "the reaction", "here": "BCl₃(g) + H* → BCl₂* + HCl(g)"}, {"series": "exchange with a surface group, as the face changes (reaction: BCl₃(g) + H* → BCl₂* + HCl(g); crystal: Si; cover of the other sites: H)", "what_changes": "the face", "here": "(111), at a surface Si atom"}, {"series": "exchange with a surface group, as the crystal changes (reaction: BCl₃(g) + H* → BCl₂* + HCl(g); face: (111); cover of the other sites: H)", "what_changes": "the crystal", "here": "Si, at a surface Si atom"}], "method": {"slab": "The slab has 8 atomic layers, and was built at the bulk's r²SCAN+rVV10 lattice constants. Its lowest two layers are held, as is the underside's ending of H. The top's reconstruction and cover were chosen, and weren't tested against others. For this record DFT relaxed all but the 27 held atoms of the slab's 90 (Si₇₂H₁₈), in a periodic cell of 11.53 by 11.53 Å at 120° (1.15 nm²) that is 27.5 Å high. Any DFT that went into making the slab beforehand, as for its lattice constants, was done in our DFT code, another plane-wave PAW code.", "dft": "Plane-wave PAW DFT in VASP 6.6.1, with a cutoff of 500 eV, a 2×2 mesh of k-points shifted from Γ by 0.5 and 0.5 of a step, Gaussian smearing of 0.02 eV and a dipole correction. Each gas is one molecule in a box, at the same cutoff. The PAW datasets are VASP's B_GW, Cl_h, H_GW and Si, whose projectors are applied in real space on slabs. Structures were converged on r²SCAN+rVV10's own forces, to 0.03 eV/Å unless a doubt says otherwise, by our optimiser, in which a learned potential only chooses the next point. Each energy is then a single point from a fresh start, with its total moment held at a whole number. Where a closed shell on a slab had orbitals that polarise easily, or a narrow gap, a start with opposed moments was tried too, and a triplet if that won, if the gap was narrow or, in r²SCAN+rVV10, if one atom had filled and empty levels close together. A molecule with a small gap was tried at other total moments. Other methods began from r²SCAN+rVV10's moments, and on a slab kept an open shell's total. The lowest state is given, and that search can miss a lower one. The values in HSE06-D3(BJ), rev-vdW-DF2 and RPBE are such single points on r²SCAN+rVV10's structures, and not those methods' own minima or saddles. RPBE has no dispersion term, so can put a state that dispersion binds, as it does a large adsorbed molecule, far too high. Short launches in RPBE start each run, seed its spins, and print the charges of r²SCAN+rVV10's orbitals, which they then hold still. Their energies and forces, of which VASP can warn, aren't used.", "search": "Paths were searched with the potential PET-MAD (PET-MAD-S 1.6, learned from r²SCAN without spin), with D3(BJ) added. From 1 choice of reacting atoms it relaxed 100 poses with the bonds half made, tried to climb from 6 of them to saddles, and drove the bonds from 10 other starts, and found 16 paths, repeats included. 3 of the lowest paths were then tried in DFT. The record gives one that runs downhill from the gas if there is one, and otherwise the lowest, preferring those without side reactions. Each saddle has a negative curvature in DFT, and was followed down on both sides. A lower path, or another reaction altogether, may exist. Any barrier between the gas and the path's start wasn't searched for in DFT.", "clusters": "A value “on a cluster” is the slab's in HSE06-D3(BJ), plus the named method's less HSE06-D3(BJ)'s on H10BCl3Si4, which is cut from each structure around the reacting atoms, with H on its 9 cut bonds. A gas is its own cluster. Those runs are PySCF's, all-electron and scalar-relativistic (X2C), with density fitting and no counterpoise correction. The functionals are in x2c-TZVPPall with added diffuse functions, and the VV10 and rVV10 terms are evaluated on densities that were converged without them. CCSD(T) is on restricted Hartree–Fock orbitals in x2c-TZVPPall, with a frozen core, and without the empty natural orbitals that MP2 and HSE06 hardly fill. MP2 adds those orbitals and the step to x2c-QZVPPall with diffuse functions, without extrapolating. Whatever the cluster leaves out, such as most of a molecule's binding by dispersion, stays the hybrid's. As a test of the cut, the change from r²SCAN+rVV10 to HSE06-D3(BJ) in the barrier differs by 0.04 eV between cluster and slab, or 3% of that value. In six other cases, ωB97M-V's values on a cluster lay a mean 0.07 eV (6%) from its values on the whole slab in our DFT code, mostly binding more, and 0.19 eV (25%) for one adsorption.", "zero_point_terms": "They are harmonic, from the vibrations of 9 atoms at and around the reacting bonds, with all the others held. Each is for r²SCAN+rVV10's own states, and needn't suit a method whose value is between others. DFT's are from central differences of 0.03 Å, which soften the turning of an X–H, so that a free H₂'s or HF's reads up to about 200i cm⁻¹. "}, "known_errors": ["This sort of step hasn't been checked against measurements. Where 17 of our saddles' energies from the gas were set against experiments, mostly for small molecules on silicon and metals, r²SCAN+rVV10 was off by 0.38 eV on average (70% of their mean size), and too low in 16. On the same structures the error was 0.30 eV (55%) in rev-vdW-DF2, 0.28 eV (51%) in RPBE. These checks, and any counts of repeated searches, are from calculations in our DFT code, another code. On our DFT code's structures for 81 cases, VASP's barriers and energies differed from that code's by a mean 0.016 eV in r²SCAN+rVV10 (1.4% of their mean size), by 0.009 eV or less in HSE06-D3(BJ) and RPBE (under 1%), and by 0.031 eV in rev-vdW-DF2 (3%). In the 38 quickest of 64 cases that were repeated whole, r²SCAN+rVV10's values differed by a median 0.013 eV (1%). But three of those searches ended with another path or site, and had values up to fourfold, or 1.5 eV, apart.", "In 94 random steps of this kind, a second search with two to four times the tries found a path more than 0.1 eV lower, or one with no barrier, in 6, where barriers averaged 1.0 eV. Six slower ones hadn't ended, and neither search can find a mechanism that wasn't among its routes.", "In our DFT code, a finer k-mesh moved barriers and reaction energies by under 0.01 eV on average (under 1%), and by 0.17 eV at most.", "Energies are electronic ones, extrapolated to no smearing, with no zero-point, thermal or entropy terms and no spin–orbit coupling. They hold for this slab and coverage, and the slab's size wasn't varied for this case."], "reacting_bonds": {"site_and_mechanism": "the two bonds swap partners", "bonds_to_form": ["B91–Si5", "Cl92–H89"], "bonds_to_break": ["Si5–H89"], "bonds_free_to_break_or_stay": ["B91–Cl92"]}, "outcome": "One saddle was found on the path.", "values": [{"quantity": "barrier", "definition": "The energy of the saddle less that of the path's start.", "eV": {"r²SCAN+rVV10": 1.56, "CCSD(T) on a cluster": 1.84, "HSE06-D3(BJ)": 1.56, "rev-vdW-DF2": 1.46, "RPBE": 2.07, "ωB97M-V on a cluster": 1.86}, "agreement": "The slab's 3 methods with dispersion span 0.10 eV, or 6% of r²SCAN+rVV10's value.", "zero_point_term_to_add_eV": {"r²SCAN+rVV10": -0.07}}, {"quantity": "saddle's energy from the gas", "definition": "The energy of the saddle less that of the reactants apart. It's negative where the saddle lies below the gas's level.", "eV": {"r²SCAN+rVV10": 1.32, "CCSD(T) on a cluster": 1.53, "HSE06-D3(BJ)": 1.22, "rev-vdW-DF2": 1.18, "RPBE": 2.16, "ωB97M-V on a cluster": 1.55}, "agreement": "The slab's 3 methods with dispersion agree on the sign, and span 0.14 eV, or 11% of r²SCAN+rVV10's value. RPBE, without dispersion, has the same sign as r²SCAN+rVV10.", "zero_point_term_to_add_eV": {"r²SCAN+rVV10": -0.06}}, {"quantity": "reverse barrier", "definition": "The energy of the saddle less that of the path's end.", "eV": {"r²SCAN+rVV10": 0.86, "CCSD(T) on a cluster": 1.19, "HSE06-D3(BJ)": 0.95, "rev-vdW-DF2": 0.8, "RPBE": 1.17, "ωB97M-V on a cluster": 1.16}, "agreement": "The slab's 3 methods with dispersion span 0.15 eV, or 17% of r²SCAN+rVV10's value.", "zero_point_term_to_add_eV": {"r²SCAN+rVV10": -0.03}}, {"quantity": "largest rise", "definition": "Each method's own largest rise from one state to a later one, between the reactants and the products, among the states that it calculated. In r²SCAN+rVV10 it's from the path's start to the saddle.", "eV": {"r²SCAN+rVV10": 1.56, "CCSD(T) on a cluster": 1.84, "HSE06-D3(BJ)": 1.56, "rev-vdW-DF2": 1.46, "RPBE": 2.16, "ωB97M-V on a cluster": 1.86}, "agreement": "The slab's 3 methods with dispersion span 0.10 eV, or 6% of r²SCAN+rVV10's value.", "zero_point_term_to_add_eV": {"r²SCAN+rVV10": -0.07}}, {"quantity": "adsorption energy", "definition": "The energy of the path's start less that of the reactants apart. It's negative where the gas binds, before it reacts. Only places near the reacting sites were searched.", "eV": {"r²SCAN+rVV10": -0.24, "CCSD(T) on a cluster": -0.31, "HSE06-D3(BJ)": -0.34, "rev-vdW-DF2": -0.28, "RPBE": 0.1, "ωB97M-V on a cluster": -0.32}, "agreement": "The slab's 3 methods with dispersion agree on the sign, and span 0.10 eV, or 42% of r²SCAN+rVV10's value. RPBE, without dispersion, has the opposite sign to r²SCAN+rVV10.", "zero_point_term_to_add_eV": {"r²SCAN+rVV10": 0.01}}, {"quantity": "reaction energy", "definition": "The energy of the products apart less that of the reactants apart. It's negative where the step releases energy. The surface after was relaxed from this path's end, and may not be in its lowest form.", "eV": {"r²SCAN+rVV10": 0.62, "CCSD(T) on a cluster": 0.52, "HSE06-D3(BJ)": 0.47, "rev-vdW-DF2": 0.54, "RPBE": 0.93, "ωB97M-V on a cluster": 0.56}, "agreement": "The slab's 3 methods with dispersion agree on the sign, and span 0.15 eV, or 24% of r²SCAN+rVV10's value. RPBE, without dispersion, has the same sign as r²SCAN+rVV10.", "zero_point_term_to_add_eV": {"r²SCAN+rVV10": -0.05}}, {"quantity": "reaction energy before anything leaves", "definition": "The energy of the path's end less that of the reactants apart.", "eV": {"r²SCAN+rVV10": 0.46, "CCSD(T) on a cluster": 0.34, "HSE06-D3(BJ)": 0.27, "rev-vdW-DF2": 0.38, "RPBE": 1.0, "ωB97M-V on a cluster": 0.38}, "agreement": "The slab's 3 methods with dispersion agree on the sign, and span 0.19 eV, or 41% of r²SCAN+rVV10's value. RPBE, without dispersion, has the same sign as r²SCAN+rVV10.", "zero_point_term_to_add_eV": {"r²SCAN+rVV10": -0.03}}, {"quantity": "desorption energy of what leaves", "definition": "The energy of the products apart less that of the path's end. It includes the surface's relaxation afterwards, and no barrier to it was searched for.", "eV": {"r²SCAN+rVV10": 0.16, "CCSD(T) on a cluster": 0.18, "HSE06-D3(BJ)": 0.2, "rev-vdW-DF2": 0.17, "RPBE": -0.06, "ωB97M-V on a cluster": 0.18}, "agreement": "The slab's 3 methods with dispersion agree on the sign, and span 0.04 eV, or 25% of r²SCAN+rVV10's value. RPBE, without dispersion, has the opposite sign to r²SCAN+rVV10.", "zero_point_term_to_add_eV": {"r²SCAN+rVV10": -0.02}}], "rate_constants": {"about": "log₁₀ of rates in s⁻¹ over one saddle at one site, by harmonic transition-state theory. Each takes its method's energies, and r²SCAN+rVV10's quantum vibrations of the atoms that the zero-point terms cover, with those under 50 cm⁻¹ raised to that. The spread is that of the methods with dispersion. It isn't the whole error, since tunnelling, other paths, anharmonic motion and the other atoms' entropy are left out. None is given where a barrier is too low for the theory, or from a molecule that the method binds by under 3kT. They haven't been checked against measurements, and aren't rates of growth or etching.", "tables": [{"of": "From the gas over the saddle. It's for a free site and an ideal gas at 1 Torr, and holds while adsorbed molecules mostly desorb again. None is given where they would mostly fill the site.", "rates": [{"celsius": 400, "log10_per_second": {"r²SCAN+rVV10": -8.0, "CCSD(T) on a cluster": -9.6, "HSE06-D3(BJ)": -7.3, "rev-vdW-DF2": -7.0, "RPBE": -14.3, "ωB97M-V on a cluster": -9.7}, "spread_in_decades": 2.7}, {"celsius": 600, "log10_per_second": {"r²SCAN+rVV10": -5.6, "CCSD(T) on a cluster": -6.8, "HSE06-D3(BJ)": -5.0, "rev-vdW-DF2": -4.8, "RPBE": -10.5, "ωB97M-V on a cluster": -6.9}, "spread_in_decades": 2.1}, {"celsius": 800, "log10_per_second": {"r²SCAN+rVV10": -4.0, "CCSD(T) on a cluster": -5.0, "HSE06-D3(BJ)": -3.6, "rev-vdW-DF2": -3.4, "RPBE": -8.0, "ωB97M-V on a cluster": -5.1}, "spread_in_decades": 1.7}, {"celsius": 1000, "log10_per_second": {"r²SCAN+rVV10": -2.9, "CCSD(T) on a cluster": -3.8, "HSE06-D3(BJ)": -2.6, "rev-vdW-DF2": -2.4, "RPBE": -6.3, "ωB97M-V on a cluster": -3.8}, "spread_in_decades": 1.4}]}, {"of": "From the path's start over the saddle. The molecule can desorb instead, so this doesn't rank gases by how readily they react.", "rates": [{"celsius": 400, "log10_per_second": {"r²SCAN+rVV10": 0.9, "CCSD(T) on a cluster": -1.2, "HSE06-D3(BJ)": 0.9, "rev-vdW-DF2": 1.7, "RPBE": null, "ωB97M-V on a cluster": -1.3}, "spread_in_decades": 3.0}, {"celsius": 600, "log10_per_second": {"r²SCAN+rVV10": 3.5, "CCSD(T) on a cluster": 1.9, "HSE06-D3(BJ)": 3.5, "rev-vdW-DF2": 4.1, "RPBE": null, "ωB97M-V on a cluster": 1.8}, "spread_in_decades": 2.3}, {"celsius": 800, "log10_per_second": {"r²SCAN+rVV10": null, "CCSD(T) on a cluster": 3.9, "HSE06-D3(BJ)": 5.1, "rev-vdW-DF2": null, "RPBE": null, "ωB97M-V on a cluster": 3.7}}, {"celsius": 1000, "log10_per_second": {"r²SCAN+rVV10": null, "CCSD(T) on a cluster": null, "HSE06-D3(BJ)": 6.3, "rev-vdW-DF2": null, "RPBE": null, "ωB97M-V on a cluster": null}}]}, {"of": "Backwards from the path's end over the saddle. The molecule can desorb instead, so this doesn't rank gases by how readily they react.", "rates": [{"celsius": 400, "log10_per_second": {"r²SCAN+rVV10": null, "CCSD(T) on a cluster": null, "HSE06-D3(BJ)": 4.1, "rev-vdW-DF2": null, "RPBE": null, "ωB97M-V on a cluster": null}}]}]}, "notes": ["HSE06-D3(BJ)'s exact exchange is on VASP's coarser grid (PRECFOCK = Fast). "], "states": {"about": "All of these are r²SCAN+rVV10's, unless a key names another method. An atom's number is its place in the cell, and a bonded neighbour is any atom within about 1.3 times the sum of the covalent radii, which at a saddle can be a mere contact. Energies count from the surface before the step, with any arriving gas far away. An imaginary wavenumber is from DFT's curvature along a direction that the optimiser's model gave, so its size is roughly a lower limit. Stiff vibrations are the harmonic ones above 1300 cm⁻¹, of the atoms around the reacting bonds alone. A slab's gap and edges are those of the whole thin slab at its k-points, surface states and underside included, so they aren't the material's own. Those points omit Γ, so they can overstate even the slab's gap, and serve only to compare states. Where a molecule has no bound empty level, its LUMO is a state of its box. The dipole is the whole cell's, and is positive where its positive end is on top. Bader's charges are left out where their basins were doubtful, and on a slab with covalent bonds between like atoms, where their signs can mislead. Hirshfeld's are on another scale, and are usually several times smaller. ", "in_order": [{"state": "the surface before the step", "is": "a minimum", "lengths_Å": {"Si5–H89": 1.5}, "stiff_vibrations_per_cm": [2145], "bonded_neighbours_Å": {"Si5": "H89 1.50, Si14 2.35, Si18 2.35, Si17 2.35", "H89": "Si5 1.50"}, "hirshfeld_charges_e": {"Si5": 0.06, "H89": -0.07}, "gap_eV": {"r²SCAN+rVV10": 1.26, "HSE06-D3(BJ)": 1.68}, "band_edges_from_the_vacuum_eV": {"r²SCAN+rVV10": {"highest_filled": -5.0, "lowest_empty": -3.74}, "HSE06-D3(BJ)": {"highest_filled": -5.24, "lowest_empty": -3.56}}, "dipole_e_Å": 0.0}, {"state": "the arriving gas", "is": "a molecule of BCl₃", "lengths_Å": {"B91–Cl92": 1.74}, "bonded_neighbours_Å": {"B91": "Cl93 1.74, Cl92 1.74, Cl94 1.74", "Cl92": "B91 1.74"}, "hirshfeld_charges_e": {"B91": 0.16, "Cl92": -0.05}, "homo_lumo_gap_eV": {"r²SCAN+rVV10": 5.67, "HSE06-D3(BJ)": 6.54}}, {"state": "the path's start", "is": "a minimum", "energy_eV": -0.24, "lengths_Å": {"B91–Si5": 4.03, "Cl92–H89": 3.09, "Si5–H89": 1.49, "B91–Cl92": 1.74}, "stiff_vibrations_per_cm": [2171], "bonded_neighbours_Å": {"Si5": "H89 1.49, Si18 2.34, Si14 2.34, Si17 2.34", "H89": "Si5 1.49", "B91": "Cl94 1.74, Cl92 1.74, Cl93 1.74", "Cl92": "B91 1.74"}, "hirshfeld_charges_e": {"Si5": 0.06, "H89": -0.09, "B91": 0.16, "Cl92": -0.03}, "gap_eV": {"r²SCAN+rVV10": 1.26, "HSE06-D3(BJ)": 1.68}, "dipole_e_Å": -0.02}, {"state": "the saddle", "is": "a saddle", "energy_eV": 1.32, "lengths_Å": {"B91–Si5": 2.19, "Cl92–H89": 1.6, "Si5–H89": 1.88, "B91–Cl92": 2.33}, "angles_deg": {"H89–Si5–B91": 40, "Cl92–B91–Si5": 100, "Si5–H89–Cl92": 176, "B91–Cl92–H89": 36}, "imaginary_wavenumber_per_cm": 694, "stiff_vibrations_per_cm": [1513], "bonded_neighbours_Å": {"Si5": "H89 1.88, B91 2.19, Si18 2.35, Si17 2.35, Si14 2.37", "H89": "B91 1.41, Cl92 1.60, Si5 1.88", "B91": "H89 1.41, Cl93 1.76, Cl94 1.76, Cl92 2.33, Si5 2.19", "Cl92": "H89 1.60, B91 2.33"}, "hirshfeld_charges_e": {"Si5": 0.05, "H89": 0.01, "B91": 0.07, "Cl92": -0.08}, "gap_eV": {"r²SCAN+rVV10": 1.27, "HSE06-D3(BJ)": 1.68}, "dipole_e_Å": -0.31}, {"state": "the path's end", "is": "a minimum", "energy_eV": 0.46, "lengths_Å": {"B91–Si5": 2.02, "Cl92–H89": 1.29, "Si5–H89": 4.86, "B91–Cl92": 4.69}, "stiff_vibrations_per_cm": [2833], "bonded_neighbours_Å": {"Si5": "B91 2.02, Si18 2.35, Si14 2.36, Si17 2.36", "H89": "Cl92 1.29", "B91": "Cl93 1.75, Cl94 1.75, Si5 2.02", "Cl92": "H89 1.29"}, "hirshfeld_charges_e": {"Si5": 0.01, "H89": 0.08, "B91": 0.08, "Cl92": -0.1}, "gap_eV": {"r²SCAN+rVV10": 1.26, "HSE06-D3(BJ)": 1.68}, "dipole_e_Å": -0.23}, {"state": "the surface after the step", "is": "a minimum", "lengths_Å": {"B91–Si5": 2.02}, "bonded_neighbours_Å": {"Si5": "B91 2.02, Si18 2.35, Si14 2.36, Si17 2.36", "B91": "Cl94 1.75, Cl93 1.75, Si5 2.02"}, "hirshfeld_charges_e": {"Si5": 0.01, "B91": 0.08}, "gap_eV": {"r²SCAN+rVV10": 1.26, "HSE06-D3(BJ)": 1.68}, "band_edges_from_the_vacuum_eV": {"r²SCAN+rVV10": {"highest_filled": -5.11, "lowest_empty": -3.85}, "HSE06-D3(BJ)": {"highest_filled": -5.36, "lowest_empty": -3.68}}, "dipole_e_Å": -0.07}, {"state": "the leaving gas", "is": "a molecule of HCl", "lengths_Å": {"Cl92–H89": 1.28}, "stiff_vibrations_per_cm": [2972], "bonded_neighbours_Å": {"H89": "Cl92 1.28", "Cl92": "H89 1.28"}, "hirshfeld_charges_e": {"H89": 0.11, "Cl92": -0.11}, "homo_lumo_gap_eV": {"r²SCAN+rVV10": 7.79, "HSE06-D3(BJ)": 8.3}}]}, "structures": {"about": "Positions in Å of the reacting groups and the atoms that hold them, with the vacuum along +z. The slab is periodic in its plane, so two bonded atoms may be printed a cell apart. The minima and saddles are r²SCAN+rVV10's.", "the path's start": "Si5 1.93 5.55 17.62; Si14 1.92 3.32 16.89; Si17 0.00 6.66 16.89; Si18 3.85 6.66 16.89; H89 1.93 5.54 19.12; B91 1.89 5.57 21.66; Cl92 1.86 7.31 21.65; Cl93 0.39 4.67 21.66; Cl94 3.40 4.72 21.70", "the saddle": "Si5 1.93 5.55 17.65; Si14 1.93 3.29 16.96; Si17 -0.02 6.66 16.92; Si18 3.87 6.66 16.92; H89 1.93 6.52 19.26; B91 1.93 5.23 19.82; Cl92 1.94 7.43 20.57; Cl93 0.41 4.58 20.41; Cl94 3.46 4.58 20.39", "the path's end": "Si5 1.93 5.55 17.68; Si14 1.91 3.33 16.91; Si17 -0.01 6.65 16.90; Si18 3.85 6.65 16.90; H89 2.76 9.44 20.47; B91 1.89 5.53 19.70; Cl92 2.02 9.90 21.42; Cl93 0.56 4.77 20.54; Cl94 3.16 6.26 20.66"}, "run_times": ["relaxations with the learned potential PET-MAD and D3(BJ) (90 atoms): 23 s on 8 vCPUs (AMD EPYC).", "search for the step's paths with the learned potential PET-MAD and D3(BJ) (94 atoms): 685 s on 16 vCPUs (AMD EPYC).", "single points of a molecule or a capped cluster in HSE06-D3(BJ), ωB97M-V, r²SCAN+rVV10, in a triple-zeta basis, in PySCF, 7 runs (2 to 18 atoms): 9 to 208 s each on 8 vCPUs (AMD EPYC, Intel Xeon).", "CCSD(T) of a molecule or a capped cluster in a triple-zeta basis, with MP2 in a quadruple-zeta one, in PySCF, 3 runs (2 to 14 atoms): 8 to 107 s each on 8 vCPUs (AMD EPYC, Intel Xeon).", "CCSD(T) of a molecule or a capped cluster in a triple-zeta basis, with MP2 in a quadruple-zeta one, in PySCF, 4 runs (16 to 18 atoms): 292 to 1,222 s each on 16 vCPUs (AMD EPYC)."]}